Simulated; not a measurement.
{"material": "amorphous Si₂N₂O", "defect": "Pt in place of Si", "method": "These results are calculated by density functional theory, in the hybrid HSE06 unless a key names another functional. The film is modelled by 6 periodic cells, with no surface, which were chosen from 32 for a low energy, a wide gap and few dangling bonds. First the learned potential PET-MAD-S 1.6 quenched 1 from the melt at about 60 K/ps, with springs to keep hot anions from pairing; learned NEP potentials quenched 5 from the melt at about 4 K/ps and a chosen density, with springs against gas molecules, and the learned PET-MAD-S 1.6 annealed those. r²SCAN then aged each by keeping whichever of over 100 local disturbances lowered it, and r²SCAN+rVV10 relaxed it to zero stress. Plain r²SCAN then relaxed its atoms once more. Each site is a random Si atom of a cell. The film only relaxes about the defect, and isn't melted or annealed with it, so an impurity that was there during growth may be bonded otherwise. Our plane-wave PAW DFT code relaxed each charge at fixed volume and spin, first in r²SCAN (500 eV) from distorted starts and from the neighbouring charges' structures, and then in HSE06 (450 eV) from the best of those, at the k-point (¼, ¼, ¼), with Γ too for the band edges. Spin–orbit coupling and zero-point motion are left out. Charged cells have Kumagai and Oba's correction, and vertical levels that of Gake et al., both in our own code, with the film's dielectric constants from perturbation theory in r²SCAN, at Γ in one to three of its cells.", "known_error": "In our tests, mostly on vacancies, H and main-group guests in oxides and nitrides, a site's thermodynamic level in HSE06 moved by 0.05 eV in VASP at the same structures (root mean square), by 0.2 in a cell four times as large, and by 0.2 with 60% more starts, which moved a mean of six sites by 0.1. Most hardly moved, and a few by 1 eV or more. Those starts moved HSE06's vertical levels by 0.4 eV, and formation energies in both HSE06 and r²SCAN by 0.2, apart from two sites in Si₃N₄. Where we compared them, HSE06's gaps of such cells lay from about 1.5 eV under measured ones (SiO₂ and AlN) to about 1 over (Nb₂O₅), so whether a level near an edge is in a real film's gap isn't settled.", "check_against_measurements": "We found no measured level of an identified defect in an amorphous nitride. In HSE06, eleven vertical levels in amorphous oxides were 0.9 eV from measured absorption, photoemission and detrapping energies (root mean square), which misses our bar of 0.6, though an absorption also has the attraction that these leave out. The error in a change was 1.2 eV, against 2.1 for predicting none. HSE06's thermodynamic levels in two silicate glasses failed against redox potentials in melts: under 80% of pairs were in order, and changes were worse than predicting none. A melt compensates each charge and these cells don't, and the errors follow the defect's charge, by about 1 eV for each unit.", "definitions": "A level is the Fermi level at which two relaxed charges are equal in energy, whatever barrier lies between them. A vertical level keeps the atoms of its first charge, and has no attraction between electron and hole. Each method's edges are its own highest filled and lowest empty levels of the same cell with nothing added. They can be tail states, and they and the film's own traps can lie on the miscoordinated atoms that a fast quench leaves. U is the level at which a charge gains an electron less that at which it loses one. It is given only at sites where every carrier is on or beside the defect, and the spin on the Pt changes in both steps with no bond between anions made or broken, so its mean needn't be the difference of the mean levels. A carrier counts as spread if under about half of it lies in a sphere of 15 atoms' volume. So small a cell can't hold a shallow, hydrogen-like state. A state with no unpaired electron is spin-restricted. Each method has its own state of each charge, which is the lowest that it found, except that one with a spread carrier has to be 0.7 eV lower to count, and one with a carrier trapped elsewhere 0.5 eV. Charges that weren't tried can be lower, as the film itself can trap further carriers. A bond is any contact within 0.45 Å of the covalent radii's sum that no third atom bridges at over 80°. Formation energies have the Fermi level at the method's own valence edge, and exchange atoms with fcc Pt and Si. They leave out what the glass itself gained, where undoing the defect shows a gain. If the Pt held all the change, its formal valence would be the charge plus 4. An atom's spin or share is that in its Voronoi cell.", "charges_tried": ["+1", "0", "−1", "−2"], "charges_left_out_as_too_large_for_the_cell": ["−3", "−4"], "site": "5 of 6", "place_angstrom": [8.44, 3.68, 6.85], "bonds_of_the_Si_that_was_there_in_r2scan": "N at 1.71, N at 1.72, N at 1.72, N at 1.79 Å", "the_host_cells_atoms_by_number_of_bonds_in_r2scan": {"N": {"2": 1, "3": 41, "4": 2}, "O": {"2": 22}, "Si": {"4": 43, "5": 1}}, "structure_before_relaxing_made_from_the_r2scan_host": {"lattice_angstrom": [[11.337, 0.254, -0.166], [0.25, 10.984, -0.148], [-0.163, -0.148, 10.613]], "positions_angstrom": {"N1": [8.77, 9.13, 2.86], "N2": [8.17, 6.69, 4.06], "N3": [2.21, 6.44, 2.21], "N4": [10.74, 3.15, 1.56], "N5": [10.92, 9.67, 0.27], "N6": [0.51, 2.91, 10.1], "N7": [9.17, 7.46, 9.51], "N8": [11.46, 5.09, 3.51], "N9": [9.17, 4.62, 10.14], "N10": [5.64, 9.97, 2.73], "N11": [2.77, 4.83, 10.33], "N12": [8.68, 7.69, 6.68], "N13": [3.48, 1.18, 2.65], "N14": [6.34, 8.63, 5.38], "N15": [10.79, 10.63, 2.88], "N16": [7.32, 0.22, 6.13], "N17": [9.13, 4.55, 5.44], "N18": [8.39, 0.29, 0.86], "N19": [7.36, 4.24, 8.06], "N20": [2.13, 9.41, 2.17], "N21": [6.39, 2.25, 1.66], "N22": [6.63, 4.73, 0.22], "N23": [3.69, 10.61, 0.24], "N24": [2.83, 3.4, 8.26], "N25": [6.66, 5.74, 5.85], "N26": [4.66, 9.15, 8.93], "N27": [-0.02, 8.02, 7.86], "N28": [7.24, 9.33, 8.19], "N29": [7.6, 2.59, 5.81], "N30": [10.2, 1.32, 5.37], "N31": [10.31, 1.21, 9.96], "N32": [4.44, 4.2, 2.03], "N33": [9.78, 2.94, 7.61], "N34": [3.45, 2.3, 0.21], "N35": [5.73, 0.41, 10.11], "N36": [-0.3, 5.66, 1.09], "N37": [4.19, 8.08, 0.94], "N38": [4.15, 10.43, 4.59], "N39": [1.0, 0.55, 1.45], "N40": [5.65, 1.64, 4.31], "N41": [7.08, 4.03, 3.27], "N42": [8.21, 1.09, 3.54], "N43": [3.41, 0.74, 8.56], "N44": [2.04, 3.66, 2.07], "O45": [8.64, 6.83, 1.38], "O46": [0.62, 1.98, 3.82], "O47": [2.84, 9.79, 6.75], "O48": [6.75, 6.8, 8.35], "O49": [4.02, 7.91, 3.65], "O50": [6.67, 9.06, 0.22], "O51": [5.06, 2.29, 6.97], "O52": [0.52, 1.46, 7.72], "O53": [2.27, 8.54, 9.3], "O54": [2.73, 1.44, 6.12], "O55": [5.36, 10.58, 6.89], "O56": [0.43, 7.13, 10.02], "O57": [11.25, 7.84, 2.88], "O58": [0.29, 3.57, 5.98], "O59": [11.05, 6.5, 5.73], "O60": [10.46, 8.98, 5.14], "O61": [1.41, 10.69, 4.75], "O62": [4.72, 5.31, 7.98], "O63": [9.66, 9.9, 8.8], "O64": [2.25, 6.2, 8.05], "O65": [7.69, 2.3, 9.94], "O66": [6.42, 7.59, 2.35], "Si67": [3.5, 2.73, 1.89], "Si68": [10.39, 7.86, 6.36], "Si69": [8.01, 7.57, 2.63], "Si70": [0.58, 3.35, 2.93], "Si71": [7.11, 1.43, 0.35], "Si72": [10.76, 5.04, 5.11], "Si73": [2.3, 3.22, 9.9], "Si74": [8.93, 10.81, 2.35], "Si75": [6.29, 5.47, 7.53], "Si76": [9.74, 10.73, 10.17], "Si77": [7.59, 3.95, 9.79], "Si78": [2.58, -0.01, 1.77], "Si79": [4.69, 0.44, 3.59], "Si80": [3.08, 7.94, 2.29], "Si81": [6.16, 4.05, 1.64], "Si82": [10.33, 8.99, 3.55], "Si83": [6.17, 1.63, 5.98], "Si84": [0.15, 1.75, 0.7], "Si85": [1.32, 7.36, 8.69], "Si86": [10.75, 4.36, 0.34], "Si87": [8.49, 1.17, 5.27], "Si88": [0.49, 6.15, 2.53], "Si89": [9.52, 6.41, 0.11], "Si90": [6.78, 9.85, 6.6], "Si91": [10.94, 2.48, 6.42], "Si92": [6.19, 9.74, 9.46], "Si93": [2.82, 10.85, 5.51], "Si94": [10.83, 2.22, 8.73], "Si95": [7.42, 7.27, 5.51], "Si96": [6.92, 2.29, 3.3], "Si97": [4.01, 0.77, 10.15], "Si98": [7.69, 5.04, 4.53], "Si99": [-0.05, 0.58, 4.32], "Si100": [3.54, 8.89, 10.19], "Si101": [3.5, 2.04, 7.45], "Si102": [8.02, 7.8, 8.29], "Si103": [5.09, 9.05, 4.19], "Si104": [0.59, 9.96, 1.65], "Si105": [10.56, 8.5, 9.36], "Si106": [3.0, 5.06, 1.48], "Si107": [4.04, 10.19, 7.76], "Si108": [3.27, 5.05, 8.63], "Si109": [5.71, 8.76, 1.49], "Pt110": [8.44, 3.68, 6.85]}}, "gap_in_hse06_ev": 4.71, "gap_in_r2scan_ev": 3.81, "levels": [{"charges": "+1/0", "above_valence_edge_in_hse06_ev": 0.42, "below_conduction_edge_in_hse06_ev": 4.29, "above_valence_edge_in_r2scan_ev": -0.12, "notes_on_hse06": ["Here a carrier lies mainly on the film's atoms beyond the defect's first neighbours at charge +1, in a trap that the film has anyway or that the defect made."]}, {"charges": "0/−1", "above_valence_edge_in_hse06_ev": 1.54, "below_conduction_edge_in_hse06_ev": 3.17, "above_valence_edge_in_r2scan_ev": 1.04}, {"charges": "−1/−2", "above_valence_edge_in_hse06_ev": 2.58, "below_conduction_edge_in_hse06_ev": 2.14, "above_valence_edge_in_r2scan_ev": 2.09}], "vertical_levels": [{"from_charge": "0", "to_charge": "−1", "above_valence_edge_in_hse06_ev": 2.61, "below_conduction_edge_in_hse06_ev": 2.1}, {"from_charge": "−1", "to_charge": "0", "above_valence_edge_in_hse06_ev": 0.45, "below_conduction_edge_in_hse06_ev": 4.26}, {"from_charge": "−1", "to_charge": "−2", "above_valence_edge_in_hse06_ev": 3.76, "below_conduction_edge_in_hse06_ev": 0.95}, {"from_charge": "−2", "to_charge": "−1", "above_valence_edge_in_hse06_ev": 1.51, "below_conduction_edge_in_hse06_ev": 3.2}], "u_by_charge_in_hse06_ev": {"−1": 1.04}, "states_in_hse06": [{"charge": "+1", "unpaired_electrons": 1, "carriers": "some trapped elsewhere in the film", "lowest_of_the_charges_tried_at_fermi_levels": "below 0.42 eV", "formation_energy_in_r2scan_ev": 6.91, "correction_included_in_hse06_ev": 0.48, "bonds_of_the_added_Pt": "N at 1.97, N at 1.98, N at 1.99, N at 2.08, N at 2.20 Å", "atoms_with_most_spin": [{"atom": "N22", "spin": 0.82, "from_the_added_atom_angstrom": 4.6, "bonds": "Si at 1.71, Si at 1.73 Å"}], "other_minima": [{"uncorrected_energy_over_this_in_hse06_ev": 0.48, "unpaired_electrons": 3}, {"uncorrected_energy_over_this_in_hse06_ev": 1.07, "unpaired_electrons": 3, "carriers": "on or beside the defect"}], "unpaired_electrons_tried_in_either_method": [1, 3, 5], "starts": {"HSE06": 6, "r²SCAN": 19}, "largest_force_ev_per_angstrom": 0.025, "relaxed_positions_of_atoms_that_moved_over_0.15_angstrom": {"N17": [9.25, 4.42, 5.0], "N19": [7.08, 4.25, 8.35], "N22": [6.72, 4.82, 0.44], "N25": [6.86, 5.56, 5.99], "N29": [7.57, 2.64, 5.61], "O62": [4.59, 5.45, 7.97], "O64": [2.08, 6.13, 8.01], "O65": [7.66, 2.32, 10.09], "Si75": [6.17, 5.51, 7.67], "Si81": [6.09, 3.98, 1.79], "Si98": [7.79, 5.03, 4.39], "Pt110": [8.26, 4.06, 6.79]}}, {"charge": "0", "unpaired_electrons": 0, "carriers": "on or beside the defect", "lowest_of_the_charges_tried_at_fermi_levels": "above 0.42 eV and below 1.54 eV", "formation_energy_in_r2scan_ev": 6.79, "bonds_of_the_added_Pt": "N at 1.92, N at 1.98, N at 2.00, N at 2.10, N at 2.20 Å", "other_minima": [{"uncorrected_energy_over_this_in_hse06_ev": 0.43, "unpaired_electrons": 2}], "unpaired_electrons_tried_in_either_method": [0, 2, 4], "starts": {"HSE06": 2, "r²SCAN": 17}, "largest_force_ev_per_angstrom": 0.034, "relaxed_positions_of_atoms_that_moved_over_0.15_angstrom": {"N17": [9.25, 4.42, 4.97], "N19": [7.17, 4.3, 8.35], "N22": [6.61, 4.79, 0.38], "N25": [6.85, 5.56, 6.0], "N29": [7.58, 2.63, 5.6], "O62": [4.61, 5.43, 7.98], "Si75": [6.2, 5.51, 7.69], "Si77": [7.56, 3.96, 9.99], "Si98": [7.78, 5.01, 4.37], "Pt110": [8.25, 4.06, 6.78]}}, {"charge": "−1", "unpaired_electrons": 1, "carriers": "on or beside the defect", "lowest_of_the_charges_tried_at_fermi_levels": "above 1.54 eV and below 2.58 eV", "formation_energy_in_r2scan_ev": 7.83, "correction_included_in_hse06_ev": 0.09, "bonds_of_the_added_Pt": "N at 2.00, N at 2.00, N at 2.11, N at 2.19, N at 2.22 Å", "atoms_with_most_spin": [{"atom": "Pt110", "spin": 0.61}, {"atom": "N29", "spin": 0.22, "from_the_added_atom_angstrom": 2.2, "bonds": "Si at 1.73, Si at 1.73, Si at 2.12, Pt at 2.22 Å"}], "other_minima": [{"uncorrected_energy_over_this_in_hse06_ev": 0.31, "unpaired_electrons": 1}], "unpaired_electrons_tried_in_either_method": [1, 3], "starts": {"HSE06": 2, "r²SCAN": 15}, "largest_force_ev_per_angstrom": 0.011, "relaxed_positions_of_atoms_that_moved_over_0.15_angstrom": {"N8": [11.63, 5.12, 3.46], "N17": [9.31, 4.44, 4.95], "N19": [7.06, 4.18, 8.33], "N22": [6.61, 4.78, 0.38], "N25": [6.88, 5.59, 6.01], "N29": [7.51, 2.63, 5.48], "O62": [4.6, 5.48, 7.97], "O64": [2.1, 6.12, 8.05], "O65": [7.71, 2.32, 10.13], "Si75": [6.21, 5.46, 7.71], "Si77": [7.52, 3.95, 9.95], "Si96": [6.92, 2.32, 3.47], "Si98": [7.8, 5.0, 4.41], "Pt110": [8.35, 4.19, 6.81]}}, {"charge": "−2", "unpaired_electrons": 0, "carriers": "on or beside the defect", "lowest_of_the_charges_tried_at_fermi_levels": "above 2.58 eV", "formation_energy_in_r2scan_ev": 9.92, "correction_included_in_hse06_ev": 0.7, "bonds_of_the_added_Pt": "N at 2.00, N at 2.02, N at 2.12, N at 2.18 Å", "unpaired_electrons_tried_in_either_method": [0, 2], "starts": {"HSE06": 1, "r²SCAN": 15}, "largest_force_ev_per_angstrom": 0.033, "relaxed_positions_of_atoms_that_moved_over_0.15_angstrom": {"N8": [11.65, 5.12, 3.46], "N17": [9.36, 4.44, 5.01], "N19": [7.07, 4.21, 8.37], "N22": [6.59, 4.79, 0.4], "N25": [6.88, 5.63, 6.05], "N29": [7.45, 2.63, 5.29], "N33": [9.79, 3.11, 7.65], "N40": [5.49, 1.58, 4.3], "O53": [2.36, 8.42, 9.24], "O62": [4.61, 5.5, 7.99], "O64": [2.09, 6.1, 8.05], "O65": [7.7, 2.33, 10.16], "Si72": [10.89, 5.06, 5.02], "Si75": [6.24, 5.48, 7.74], "Si77": [7.5, 3.97, 9.97], "Si91": [10.85, 2.63, 6.42], "Si96": [6.89, 2.31, 3.5], "Si98": [7.79, 4.89, 4.52], "Pt110": [8.47, 4.43, 6.94]}}]}